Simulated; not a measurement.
{"formula": "Li3Ni5OF11", "space_group": "P1", "property": "effective masses", "method": {"name": "r²SCAN+U without spin–orbit coupling or phonons, as the bare bands' conductivity masses, averaged over each edge's carriers at 300 K", "program": "The DFT code and BoltzTraP2 26.3.1"}, "notes": ["A carrier's mass is the harmonic mean over directions.", "The distance to the next band is the least at one k-point, among the states within 0.1 eV of the edge.", "A density-of-states mass is that of one band with both spins which would hold as many carriers.", "The moments are held in their order, which a real crystal may have lost at 300 K. Another order, even of nearly the same energy, can halve or double a heavy mass.", "Values are capped at 50 mₑ. A heavier mass is only rough, and the interpolation's noise can make it far too light.", "These masses can depend strongly on the U, and with the same U two codes differed by a quarter in one of our tests. Real carriers in such a crystal may hop as small polarons, which are left out.", "Coordinates of k are in the reciprocal axes of the conventional cell.", "The remaining notes are on the crystal's structure and ground state.", "In our tests on five chlorides and bromides, the gap in r²SCAN with a U was up to 1.5 eV too narrow. We have tested no fluoride, whose gap may be several eV too narrow.", "r²SCAN+U can choose the wrong magnetic order, or give one to a crystal that really has none."], "caution": "Some of these results are doubtful; see the notes after them.", "values": {"electron_mass_mₑ": 34, "electron_masses_by_direction_mₑ": {"at 13° from the normal to the bc plane": 25, "at 15° from b": 28, "at 8° from c": "over 50"}, "electron_density_of_states_mass_mₑ": 11, "effective_density_of_conduction_states_at_300_K_per_cm3": 9.2e+20, "conduction_bottom_at": "zone-boundary point k = (0.5, 0, 0)", "distance_to_the_next_conduction_band_of_its_spin_eV": 0.02, "distance_to_the_conduction_bottom_of_the_other_spin_eV": 0.19, "hole_mass_mₑ": 7.1, "hole_masses_by_direction_mₑ": {"at 12° from the normal to the bc plane": 3.4, "at 9° from b": 7.8, "normal to the ab plane": "over 50"}, "hole_density_of_states_mass_mₑ": 5.2, "effective_density_of_valence_states_at_300_K_per_cm3": 3e+20, "valence_top_at": "zone-boundary point k = (0, 0, 0.5)", "distance_to_the_next_valence_band_of_its_spin_eV": 0.32, "distance_to_the_valence_top_of_the_other_spin_eV": 0.09}, "structure": {"cell": {"a": 5.087, "b": 5.441, "c": 8.806, "alpha": 74.52, "beta": 89.56, "gamma": 62.64}, "sites": [["Li", "1a", 0, 0, 0], ["Li", "1a", 0.0732, 0.86, 0.3599], ["Li", "1a", 0.5852, 0.8403, 0.8704], ["Ni", "1a", 0.2773, 0.4542, 0.7557], ["Ni", "1a", 0.3008, 0.3999, 0.0966], ["Ni", "1a", 0.5367, 0.9755, 0.4992], ["Ni", "1a", 0.7668, 0.4401, 0.2615], ["Ni", "1a", 0.8144, 0.3589, 0.5971], ["O", "1a", 0.7769, 0.1631, 0.4554], ["F", "1a", 0.2373, 0.1701, 0.2979], ["F", "1a", 0.2558, 0.1821, 0.9548], ["F", "1a", 0.2653, 0.1738, 0.6468], ["F", "1a", 0.3121, 0.6766, 0.8933], ["F", "1a", 0.3179, 0.6771, 0.204], ["F", "1a", 0.3676, 0.6717, 0.5565], ["F", "1a", 0.7193, 0.1712, 0.8034], ["F", "1a", 0.7444, 0.1855, 0.1363], ["F", "1a", 0.8289, 0.6644, 0.3983], ["F", "1a", 0.8274, 0.6591, 0.7087], ["F", "1a", 0.8568, 0.6615, 0.0602]], "relaxed_in": "r²SCAN+U (U = 2.4 eV on Ni)", "starting_structure": "a calculated one from the Alexandria database"}, "ground_state": {"method": "r²SCAN+U", "program": "dft", "energy_above_hull_meV_per_atom": 65, "magnetic_order": "ferrimagnetic"}, "notes_on_the_results": {"notes": ["Electrons, whose edge lies at the zone-boundary point k = (0.5, 0, 0): 25.0 mₑ at 13° from the normal to the bc plane, 28.4 at 15° from b and 75 at 8° from c, with a harmonic mean of 33.9. Their density-of-states mass, that of one band with both spins which would hold as many carriers as all their valleys do, is 11.0 mₑ. At the edge's own wavevector, the next band of its spin lies 0.15 eV higher. Among the states within 0.1 eV of the edge, that vertical distance falls to about 0.02 eV. The other spin's edge lies about 0.19 eV higher.", "Holes, whose edge lies at the zone-boundary point k = (0, 0, 0.5): 3.37 mₑ at 12° from the normal to the bc plane, 7.84 at 9° from b and 6200 normal to the ab plane, with a harmonic mean of 7.06. Their density-of-states mass, that of one band with both spins which would hold as many carriers as all their valleys do, is 5.17 mₑ. At the edge's own wavevector, the next band of its spin lies 0.85 eV lower. Among the states within 0.1 eV of the edge, that vertical distance falls to about 0.32 eV. The other spin's edge lies about 0.09 eV lower."], "on_the_method": {"known_error": "We have no test on magnets or on bands as narrow as its electrons' and holes', whose masses depend strongly on the functional and the U, and whose real carriers often hop as small polarons."}}, "run_times": {"this_property": ["r²SCAN+U single point with band energies, 4 runs (20 atoms, 192 k-points, spin-polarised): from 1.7 min (bands at 210 k-points) to 2.4 min (bands at 320 k-points) on 16 vCPUs (Intel Xeon), summing to 8.1 min.", "BoltzTraP2, band interpolation and Boltzmann transport (20 atoms, 11 bands, 302 irreducible k-points): 4 s on 4 vCPUs (AMD EPYC).", "Together these used 2.2 vCPU-hours."]}}